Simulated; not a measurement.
{"property": "core-level binding energies and their shifts (XPS)", "surface": "amorphous Al₂O₃ with 7.2 OH per nm²", "species": "SiH2(NEt2)2 (bis(diethylamino)silane), adsorbed whole. 1 of its N is bonded to 1 Al of the surface.", "structure_from": "r²SCAN+rVV10 in our DFT code relaxed it, after a search with a learned potential. It's the lowest structure found in which the adsorbate stays whole, and its reactions, which may lead lower, weren't searched for. In that functional it lies at -1.31 eV from the clean slab and the free adsorbate.", "series": ["Core levels after adsorption of the disubstituted silanes, SiH2X2, on amorphous Al₂O₃ with 7.2 OH per nm², changing the group X", "Core levels after adsorption of SiH2(NEt2)2 on hydroxylated amorphous oxides, changing the oxide"], "slab": "The slab was cut from a glass that the learned potential PET-MAD-S 1.6 quenched from the melt, and that r²SCAN+rVV10 relaxed to zero stress. Its lower part is held, and carries three split water molecules. That potential placed the water, and annealed the slab, and r²SCAN+rVV10 then chose among several forms. The cell holds 2 copies of that patch, and the counts and areas in its description are for one. Here its cell has 72 Al, 122 O, 50 H, Si, 8 C and 2 N in all, on 2.22 nm², which makes 0.45 of the added species per nm². This is one patch of 1.1 nm² of one glass, whose sites differ from each other and from other patches'. The clean face is metastable, as a rearranged form of a slab of 111 atoms lies about 1.0 eV lower in r²SCAN+rVV10.", "definition": "A binding energy is the energy that takes one electron out of that atom's core shell, with the other electrons relaxed and the nuclei held, as in the main line of an X-ray photoelectron spectrum (XPS). It counts from the clean face's vacuum level, with the substrate's own lines held where they are on the clean face, as spectra are aligned in practice. A measured spectrum counts from the sample's Fermi level, and so lies several eV lower, so it's the distances between the lines here, the substrate's included, that compare with one. A shift is this line less the other, so that a positive one is a higher binding energy. Its initial-state part is the change in the depth of the shell's Kohn–Sham level without a hole, and its final-state part is the rest, which is negative where the hole is better screened. Satellites, multiplets and vibrations are left out.", "method": "Plane-wave PAW DFT in VASP 6.6.1, in r²SCAN, HSE06 and PBEsol, all on that one structure, with a cutoff of 450 eV, real-space projectors, Gaussian smearing of 0.05 eV, the Γ point, and the Coulomb kernel cut off across the vacuum. The PAW files are Al_GW, O, H, Si_GW, C and N_GW. Each energy is the difference of two self-consistent total energies, with and without the hole (ΔSCF). The hole is spherical and has no spin, and the rest of the core is frozen. The runs have no spin. The electron leaves the slab. Our own classical correction turns the thin slab, with a hole in every cell, into a thick solid with one hole. It treats the hole as a charge in a layered dielectric (after Komsa and Pasquarello, Phys. Rev. Lett. 110, 095505, 2013), whose permittivity is the slab's own answer to a field in r²SCAN. With a hole the bands' fillings are held, with few or no empty bands, so VASP's warnings of too few bands and of their order are expected. The energy is minimised until a step gains under 3 meV, or for at most 16 steps (twice, if those still gain over 30), in PBEsol from the ground state's orbitals, and then in each other functional from the last one's. That aims at the state which grows out of the ground state, though where the hole pulls an empty level down, electrons can drift into it. Charges are Bader's, from critic2, and count the hole's own. They're only a rough guide to a shift, since a hole makes its atom's basin swell, and the border between two atoms of one element moves easily. So a species' gain of Bader electrons overstates what the hole draws from the slab, most of all where its atom is bonded to the surface. A bond here is a distance within about 0.4 Å of the sum of two covalent radii.", "scale": "The calculation gives only differences, so each functional is made to match one measured line of each element, which no shift depends on: Si 2p3/2 at 107.1 eV in SiH4 gas (our estimate from the 107.3 eV that Ozaki et al., 2016 give for Si 2p, which we take for the doublet's centre); N 1s at 405.52 eV in NH3 gas (as given by Jana and Herbert, 2023); C 1s at 290.84 eV in CH4 gas (as given by Wang and Chong, 2025); Al 2p3/2 at 72.7 eV from the Fermi level in aluminium (as given by Preobrajenski et al., 2021), with HSE06 made to match r²SCAN on AlCl3 gas instead; O 1s at 539.9 eV in H2O gas (as given by Ozaki et al., 2016). ", "known_errors": "Our lab check was on OH, water and small molecules on oxides, half of them on TiO₂. r²SCAN missed 14 measured shifts between two lines of one element in one sample by 0.30 eV on average, or 11% of their mean size (HSE06 by 0.31 eV and PBEsol by 0.29 eV), and by 1.1 at most, and had the right sign in 14 of the 14 of 0.2 eV or more. It missed 4 distances between lines of unlike elements by 0.34 eV on average, or 0.16% (HSE06 by 0.26 eV and PBEsol by 0.53 eV), and by 0.5 at most. That met our own marks. It had no case like this one, with such a species on this sort of substrate, so these values' errors may be larger. The scale of Al is set in a metallic crystal, and carries over to other materials less well. On such scales r²SCAN's binding energies of gases were off from measurements by -0.1 to +0.1 eV for Sn, -1.2 to -0.3 eV for Ti, -1.1 to -0.3 eV for Cr, +0.3 to +0.4 eV for Fe and +0.2 to +0.9 eV for Co (at most 0.3%), and no other element was tested. A distance between such a line and another element's has that error too, and shifts between like compounds should be surer. On the molecules by which we chose the PAW files, r²SCAN's shifts differed on average from those of all-electron PySCF, whose whole core relaxes, by 0.18 eV for Si (7%; 6 molecules; 0.11 eV in the final-state part alone), 0.04 eV for N (1%; 8 molecules; 0.02 eV in the final-state part alone), 0.05 eV for C (1%; 10 molecules; 0.03 eV in the final-state part alone), 0.15 eV for Al (6%; 6 molecules; 0.09 eV in the final-state part alone) and 0.03 eV for O (2%; 8 molecules; 0.05 eV in the final-state part alone). In tests on a few insulators and semiconductors, a line moved by 0.03 eV on average and 0.16 at most with the holes twice as far apart, at the same coverage (21 holes, in PBEsol); by 0.03 eV on average and 0.10 at most with a thicker slab (9 holes, in PBEsol); by 0.01 eV on average and 0.08 at most with a finer k-mesh (15 holes, in PBEsol); by 0.03 eV on average and 0.13 at most with a cutoff of 600 eV and exact projectors (9 holes, in r²SCAN). Between our thin slabs of one compound, the distance of the substrate's own lines from each other varies by up to about 0.4 eV (0.7 in SrTiO₃). No shift of a surface species from a free molecule was checked against measurements, and such a one also has the error of the face's vacuum level. The lines are for this coverage, and include the field of the species in the other cells. In three PBEsol tests outside metals, a quarter of the coverage moved a line by 0.14 to 0.37 eV, or 14 to 27% of the species' change to the vacuum level. A line also depends on its structure: bonds 0.02 Å shorter moved one molecule's Hf 4f by 0.22 eV.", "substrate": {"about": "Its own lines are of a hole on one atom near the clean slab's middle, which is only 5 Å under its outermost atoms, moved by their initial-state shifts to the mean of that element's atoms there.", "binding_energy_eV": {"Al 2p3/2": {"r²SCAN": 79.2, "HSE06": 79.16, "PBEsol": 78.93}, "O 1s": {"r²SCAN": 536.03, "HSE06": 535.99, "PBEsol": 536.04}}, "standard_deviation_of_those_atoms'_levels_in_r²SCAN_eV": {"Al": 0.38, "O": 0.44}, "electronic_permittivity_in_the_slab's_middle_in_r²SCAN": 2.8, "change_of_the_vacuum_level_from_the_clean_face's_in_r²SCAN_eV": -0.51}, "lines": [{"line": "Si 2p3/2", "atom": "Si1", "which_is": "Si in SiH2(NEt2)2, bonded to 2 H and 2 N", "atoms_like_it_with_itself": 1, "bond_lengths_ang": {"H": [1.47, 1.48], "N": [1.71, 1.82]}, "height_over_the_clean_face's_outermost_heavy_atom_ang": 0.2, "binding_energy_eV": {"r²SCAN": 106.43, "HSE06": 106.51, "PBEsol": 106.32}, "shifts": [{"from": "free SiH2(NEt2)2's Si bonded to 2 H and 2 N", "eV": {"r²SCAN": 0.31, "HSE06": 0.35, "PBEsol": 0.26}, "initial-state_part_in_r²SCAN_eV": 1.2, "final-state_part_in_r²SCAN_eV": -0.89}], "in_r²SCAN": {"bader_charge_without_and_with_the_hole_e": [2.85, 2.37], "species'_gain_of_bader_electrons_with_the_hole": 0.13, "correction_for_the_hole's_images_already_included_eV": 1.86}}, {"line": "N 1s", "atom": "N2", "which_is": "N in SiH2(NEt2)2, bonded to 2 C and Si, and to Al of the surface", "atoms_like_it_with_itself": 1, "bond_lengths_ang": {"C": [1.51, 1.51], "Si": [1.82], "surface Al": [2.1]}, "height_over_the_clean_face's_outermost_heavy_atom_ang": 0.2, "binding_energy_eV": {"r²SCAN": 404.42, "HSE06": 404.51, "PBEsol": 404.51}, "shifts": [{"from": "free SiH2(NEt2)2's N bonded to 2 C and Si", "eV": {"r²SCAN": 0.9, "HSE06": 0.95, "PBEsol": 0.82}, "initial-state_part_in_r²SCAN_eV": 1.87, "final-state_part_in_r²SCAN_eV": -0.97}], "in_r²SCAN": {"bader_charge_without_and_with_the_hole_e": [-1.56, -1.35], "species'_gain_of_bader_electrons_with_the_hole": 0.12, "correction_for_the_hole's_images_already_included_eV": 1.86}}, {"line": "C 1s", "atom": "C3", "which_is": "C in SiH2(NEt2)2, bonded to 2 H, N and C", "atoms_like_it_with_itself": 4, "bond_lengths_ang": {"H": [1.09, 1.09], "N": [1.51], "C": [1.52]}, "height_over_the_clean_face's_outermost_heavy_atom_ang": 1.1, "binding_energy_eV": {"r²SCAN": 291.06, "HSE06": 291.11, "PBEsol": 291.01}, "shifts": [{"from": "free SiH2(NEt2)2's C bonded to 2 H, N and C", "eV": {"r²SCAN": -0.11, "HSE06": -0.09, "PBEsol": -0.18}, "initial-state_part_in_r²SCAN_eV": 0.79, "final-state_part_in_r²SCAN_eV": -0.9}], "in_r²SCAN": {"bader_charge_without_and_with_the_hole_e": [0.33, -0.77], "species'_gain_of_bader_electrons_with_the_hole": 0.09, "range_of_the_like_atoms'_initial-state_shifts_from_this_one_eV": [-0.11, 0.04], "correction_for_the_hole's_images_already_included_eV": 1.89}}, {"line": "N 1s", "atom": "N4", "which_is": "N in SiH2(NEt2)2, bonded to 2 C and Si", "atoms_like_it_with_itself": 1, "bond_lengths_ang": {"C": [1.46, 1.46], "Si": [1.71]}, "height_over_the_clean_face's_outermost_heavy_atom_ang": 1.7, "binding_energy_eV": {"r²SCAN": 403.76, "HSE06": 403.8, "PBEsol": 403.88}, "shifts": [{"from": "free SiH2(NEt2)2's N bonded to 2 C and Si", "eV": {"r²SCAN": 0.21, "HSE06": 0.21, "PBEsol": 0.16}, "initial-state_part_in_r²SCAN_eV": 0.88, "final-state_part_in_r²SCAN_eV": -0.67}], "in_r²SCAN": {"bader_charge_without_and_with_the_hole_e": [-1.57, -1.34], "species'_gain_of_bader_electrons_with_the_hole": 0.09, "correction_for_the_hole's_images_already_included_eV": 1.95}}, {"line": "C 1s", "atom": "C5", "which_is": "C in SiH2(NEt2)2, bonded to 3 H and C", "atoms_like_it_with_itself": 4, "bond_lengths_ang": {"H": [1.09, 1.09, 1.09], "C": [1.53]}, "height_over_the_clean_face's_outermost_heavy_atom_ang": 1.5, "binding_energy_eV": {"r²SCAN": 290.15, "HSE06": 290.17, "PBEsol": 290.13}, "shifts": [{"from": "free SiH2(NEt2)2's C bonded to 3 H and C", "eV": {"r²SCAN": -0.05, "HSE06": -0.04, "PBEsol": -0.1}, "initial-state_part_in_r²SCAN_eV": 0.62, "final-state_part_in_r²SCAN_eV": -0.67}], "in_r²SCAN": {"bader_charge_without_and_with_the_hole_e": [-0.01, -1.12], "species'_gain_of_bader_electrons_with_the_hole": 0.06, "range_of_the_like_atoms'_initial-state_shifts_from_this_one_eV": [-0.17, 0.13], "correction_for_the_hole's_images_already_included_eV": 1.94}}, {"line": "Al 2p3/2", "atom": "Al6", "which_is": "surface Al bonded to 4 O, and to N of the species", "atoms_like_it_with_itself": 1, "bond_lengths_ang": {"O": [1.83, 1.86, 1.89, 1.98], "species N": [2.1]}, "height_over_the_clean_face's_outermost_heavy_atom_ang": -1.7, "binding_energy_eV": {"r²SCAN": 79.78, "HSE06": 79.76, "PBEsol": 79.49}, "shifts": [{"from": "the substrate's own line", "eV": {"r²SCAN": 0.58, "HSE06": 0.6, "PBEsol": 0.55}, "initial-state_part_in_r²SCAN_eV": 0.61, "final-state_part_in_r²SCAN_eV": -0.03}], "in_r²SCAN": {"bader_charge_without_and_with_the_hole_e": [2.51, 2.89], "correction_for_the_hole's_images_already_included_eV": 1.72}}], "agreement_of_the_functionals": {"shifts_whose_sign_they_agree_on": 4, "shifts_whose_sign_they_disagree_on": 0, "other_shifts_within_0.1_eV_of_zero_in_one_or_more": 2, "their_mean_span": "0.08 eV, or 22% of the shifts' mean size"}, "clean_face's_top_atoms'_binding_energies_in_r²SCAN_eV": ["Al bonded to 5 O, 1.4 Å deep: 79.40", "Al bonded to 5 O, 3.2 Å deep: 79.84", "Al bonded to 6 O, 2.8 Å deep: 79.67", "Al bonded to 4 O, 3.0 Å deep: 79.31"], "structure": {"about": "In Å, with z along the outward normal. The atoms with lines are numbered, and the rest of the species and the slab's nearest atoms follow.", "cell_ang": [[14.947, 0.0, 0.0], [-0.473, 14.837, 0.0], [0.0, 0.0, 26.0]], "atoms": ["Si1 0.00 0.00 0.00", "N2 -0.37 -1.78 0.00", "C3 -1.55 -2.00 0.91", "N4 0.38 0.72 1.50", "C5 2.36 2.23 1.23", "Al6 -0.80 -2.36 -1.98", "H 1.24 0.14 -0.77", "H -1.25 0.64 -0.45", "C 1.11 -2.54 1.97", "C 0.85 -2.54 0.47", "C -2.06 -3.42 1.03", "H 1.13 -1.53 2.40", "H 0.37 -3.12 2.52", "H 2.08 -3.00 2.15", "H 1.71 -2.12 -0.05", "H 0.78 -3.57 0.14", "H -1.28 -1.62 1.90", "H -2.37 -1.37 0.54", "H -1.27 -4.12 1.31", "H -2.51 -3.76 0.11", "H -2.82 -3.44 1.82", "C 1.78 0.97 1.86", "C -0.63 1.11 2.48", "C -0.64 2.60 2.81", "H 1.81 3.12 1.55", "H 2.30 2.18 0.14", "H 3.41 2.35 1.51", "H 2.39 0.11 1.55", "H 1.86 1.02 2.95", "H -1.61 0.83 2.08", "H -0.49 0.53 3.40", "H 0.30 2.91 3.28", "H -0.77 3.20 1.90", "H -1.45 2.82 3.50", "H -3.01 0.77 -0.74", "O -2.60 -2.09 -2.08", "O -0.89 -4.18 -1.59", "O -0.39 -0.62 -2.61", "H -0.11 -4.64 -1.21", "O 1.05 -2.65 -2.62", "H 2.60 4.52 0.01", "O -1.28 -3.34 -4.02", "O 1.28 -5.75 -0.72", "O 2.72 -0.13 -2.68", "H 4.16 -0.53 -0.24", "H -5.02 -2.95 -0.13", "O -3.81 0.42 -1.12", "Al 1.25 -1.01 -3.21", "O -4.88 -2.01 -0.22", "H 1.05 -6.41 -0.06", "Al -4.19 -1.36 -1.66", "Al -3.07 -2.88 -3.71", "O -1.75 1.96 -3.02", "Al -1.47 -5.02 -3.12", "O 2.41 5.43 -0.23", "O 4.44 -1.23 -0.83", "O 1.27 2.44 -2.73", "Al 2.69 1.59 -3.22"]}, "run_times": ["the ground state of a slab in VASP, in PBEsol and then r²SCAN and then HSE06, with its answer to a field (255 atoms): 5,589 s on 16 vCPUs (Intel Xeon).", "a core hole of a slab in VASP, in PBEsol and then r²SCAN and then HSE06, 6 runs (255 atoms): 2,286 to 4,655 s each on 16 vCPUs (AMD EPYC, Intel Xeon)."]}